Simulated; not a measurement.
{"formula": "Bi2Ti4O11", "space_group": "C2/c", "property": "point defect", "of": {"defect": "Ti vacancy", "site": ["Ti", "8f", 0.1464, 0.26, 0.0171]}, "method": {"name": "HSE06 supercell at one k-point, with the atoms held where r²SCAN left them after a search in PBEsol, and corrected for its size", "program": "VASP 6.6.1, with our DFT code for the band gap and the permittivities, and pydefect 0.10.1 for the correction"}, "notes": ["VASP then ran HSE06 on seven of the defect's structures and on the perfect cell, with the atoms held. Those are the states that were stable in r²SCAN or might become so, and the hybrid hasn't tested any other charge. The valence-band top is the perfect cell's highest level, moved by r²SCAN's step from its k-point to the true top, and the gap of 3.6 eV is HSE06's by our DFT code. These values leave out spin–orbit coupling, which hardly changes the ground state's gap.", "At a charge of −2 or above, the vacancy's holes can bond the anions around it in many ways. So further starting structures brought those anions together, or moved one towards the empty site. The most promising new structures, if any, were also relaxed in r²SCAN, and count where it finds them clearly lower. A still lower one isn't ruled out.", "Only the nearest neighbours are listed, so longer bonds may be left out.", "In such a compound of Bi and Ti, HSE06's gap may be too wide as well as too narrow, and the levels' depths err with it."], "caution": "Some of these results are doubtful; see the notes after them.", "structure": {"cell": {"a": 14.673, "b": 3.805, "c": 15, "beta": 93.01}, "sites": [["Bi", "8f", 0.1788, 0.1717, 0.3197], ["Ti", "8f", 0.0522, 0.2508, 0.6403], ["Ti", "8f", 0.1464, 0.26, 0.0171], ["O", "4e", 0, 0.7718, 0.25], ["O", "8f", 0.054, 0.2496, 0.9254], ["O", "8f", 0.0786, 0.2519, 0.1285], ["O", "8f", 0.1376, 0.2469, 0.5345], ["O", "8f", 0.1839, 0.259, 0.7228], ["O", "8f", 0.2308, 0.2335, 0.9171]], "relaxed_in": "r²SCAN", "starting_structure": "a measured one from the Crystallography Open Database"}, "values": {"host_band_gap_eV": 3.6, "stable_charges": null, "transition_levels": [{"charges": "+2/+1", "above_valence_band_eV": null, "below_conduction_band_eV": null}, {"charges": "+1/-4", "above_valence_band_eV": 1.28, "below_conduction_band_eV": 2.32}]}, "ground_state": {"method": "r²SCAN", "program": "our DFT code", "energy_above_hull_meV_per_atom": 0, "magnetic_order": "none"}, "notes_on_the_results": {"notes": ["Charges from +2 to −4 were calculated, in a supercell of 102 atoms whose images lie 9.3 Å apart. There, at one mean-value k-point, away from Γ, VASP relaxed 67 defect structures with PBEsol, and then, with r²SCAN, the best at each charge that the defect held. A relaxation stops, often at its first step in the second functional, once it is predicted to gain under 4 meV more in the first or 8 meV in the second, and that gain is counted. One that runs out of steps may have up to 50 meV left. The size correction (after Kumagai and Oba) uses a static permittivity of 28 to 72 by axis. Of two sites it is on the one that is lowest at a charge of −4, by 0.63 eV in PBEsol. Its other charges were started only there, and on another site its levels may differ.", "A hybrid can put a charge's structures and spins in another order than r²SCAN does, and tends to favour bonds between anions. So any other one that r²SCAN had relaxed was to be repeated too, if by r²SCAN's differences of energy it would come within 0.2 eV of being stable in HSE06, or within 0.8 eV where it has more such bonds than r²SCAN's choice. That added one run, at a charge of +2, but that changes none of the stable states.", "The level (+1/−4) lies 1.28 eV above the valence-band top and 2.32 eV below the conduction-band bottom. It takes more than one electron at once, but a charge between may be stable, so a negative U isn't shown.", "At a charge of −4, its 6 nearest O (at first 1.88 to 2.01 Å away) move by up to 0.5 Å outwards. At a charge of +1, with one unpaired electron and 91% of the atoms' spin on three O, one O atom nearby moves 1.5 Å towards the site, and then has 2 O at 1.36 Å. At a charge of +2, one O atom nearby moves 1.6 Å towards the site, and then has 2 O at 1.42 to 1.45 Å, while one other O atom moves 1.0 Å, and 4 atoms have between them formed 3 O–O bonds of 1.42 to 1.45 Å.", "At a charge of +1, HSE06 leaves a force of 1.4 eV/Å, net of any in the perfect cell, on an atom, so that state might gain up to some tenths of an eV by relaxing.", "The study in r²SCAN has these doubts, which the hybrid hasn't tested. With the Fermi level at the valence-band top, Bi on Ti's site and a distant vacancy of Bi together cost 0.8 eV less, so there this vacancy may turn into such a pair. A separate search, for the crystal's neutral vacancies, which our DFT code relaxed from a learned potential's guesses, found this defect lower, with a formation energy at the valence-band top of 4.65 eV at a charge of 0, though perhaps on another site. So a stable charge or a level may be missing or wrong here.", "Separate calculations, on this crystal or similar ones, suggest that, at a charge of +2 or −2, the vacancy may have a lower structure than this search found, in which an atom of another element has left its own site for the empty one. So the values that this is estimated to change most aren't given, and others may be off by some tenths of an eV. The other values and notes are for the structures that were found, which may persist behind a barrier that wasn't calculated.", "The remaining notes are on the crystal's structure and ground state.", "Without spin–orbit coupling, a wide gap in r²SCAN of an oxide of Bi is typically within about 10% of the measured edge of absorption."], "on_the_method": {"known_error": "This sort of defect wasn't checked systematically, but donors' levels deeper than 0.1 eV were 0.3 eV from measured ones on average, and anion vacancies' 0.5 eV."}}, "run_times": {"this_property": ["Our DFT code, r²SCAN single point (34 atoms, 24 k-points): 19 s on 4 vCPUs (AMD EPYC).", "Our DFT code, HSE06 single point with band energies (34 atoms, 24 k-points, bands at 3 k-points): 5.1 min on 16 vCPUs (AMD EPYC).", "Our DFT code, r²SCAN single point with band energies (34 atoms, 54 k-points, bands at 4 k-points): 12 s on 16 vCPUs (AMD EPYC).", "Our DFT code, r²SCAN DFPT Γ-point phonons, permittivity and Born charges with their ground state (34 atoms, 48 k-points, further k-points of its own for the field's response): 2.9 min on 16 vCPUs (AMD EPYC).", "Our DFT code, r²SCAN DFPT Γ-point phonons with their ground state (34 atoms, 150 k-points): 6.1 min on 16 vCPUs (AMD EPYC).", "pydefect, finite-size charge corrections, 72 runs: 2 to 13 s each on 4 vCPUs, summing to 3.4 min.", "Its runs, timed or not, include those on the perfect crystal, and the semilocal search for the defect's structures."]}}